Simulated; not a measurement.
{"defect": "a vacancy of O", "place": "8.4 Å from the electrode's outer plane at interface 2, in the amorphous Ta₂O₅", "stack": "amorphous Ta₂O₅ between TiN(001) electrodes with 5.2 more O per nm²", "series": ["A vacancy of O, in a stack of amorphous Ta₂O₅ between TiN(001) electrodes with 5.2 more O per nm², by its depth"], "model": "The clean cell has 282 atoms and an area of 116 Å², with sides of 10.8 and 10.8 Å. It repeats the electrode and the oxide with no vacuum, so it's a shorted capacitor with two interfaces, whose outer planes of metal are 21.3 Å apart. The electrode is 5 atomic planes of rock-salt TiN(001). It has r²SCAN's lattice. The oxide has 6 O atoms beyond its formula for each interface. So thin a glass lies partly in layers along the electrodes. The learned potential PET-MAD melted the oxide and cooled it over 19 ps to its bulk's density, with springs that kept the electrode whole and the layers from mixing. r²SCAN took the lowest of 3 such stacks, tried 28 local disturbances on it (none of the last round lowered it by over 0.06 eV), and relaxed its atoms and period. It is one model, and a real interface has many structures. A barrier comes from a straight line through the oxide's inner potentials, extended towards the metal, though in a glass they can bend. ", "method": "Plane-wave PAW DFT, with waves that fade out about a cutoff of 510 eV and end at 561, a shifted 2×2×1 k-mesh and 0.2 eV of Gaussian smearing, extrapolated to none. The meta-GGA r²SCAN and the screened hybrid HSE06 each relaxed all the atoms, and the meta-GGA LAK is a single point on r²SCAN's structures. Each functional's last run had a search for lower electronic states, and a free spin unless a note says otherwise. A hybrid gives the oxide the widest gap of these, and is the least suited to the metal. The learned potential PET-MAD relaxed 9 starts at this site. r²SCAN relaxed 1 of the resulting forms and the unrelaxed site, and then the lowest with its ions moved as for a higher and a lower charge. HSE06 began from r²SCAN's lowest, from any near rival of another charge, from the unrelaxed site, and with those moves if a level lay near the Fermi level. Before r²SCAN's lowest form was chosen, another learned potential relaxed 64 distortions of the best so far, which gave no new form to try. The lattice is the clean stack's. Every formation energy includes r²SCAN's step to a 4×4×1 mesh, which is +0.13 eV. The oxide's band edges are its bulk's in the same functional, lined up by the potential at its inner atoms. A glass's lie in the tails of its bands. The cell is neutral, so any charge on the defect comes from the electrodes, whose Fermi level sets it. Every value is for this cell's 8.6 × 10¹³ defects per cm², with no correction to a lone defect. Inside the oxide that density favours smaller charges, lowers a positive defect's levels and raises a negative one's. No value has vibrations or temperature.", "known_errors": "Against 10 measured barriers for electrons, in stacks with stoichiometric interfaces, HSE06 was 1.34 eV off on average (42% of their size), mostly too low. That failed our check, as it did no better between like cases than predicting no change. Against 8 measured barriers for electrons, in stacks with oxidised interfaces, HSE06 was 0.80 eV off on average (25% of their size), mostly too low. That failed our check, as it did no better between like cases than predicting no change. A defect's shift of the barrier had the measured sign in 9 of 9 cases in HSE06, as a median over sites, though 7 of those medians were under 0.1 eV. No formation energy or size of a shift was checked. Where this model's barriers differ from a real gate's, a defect inside the oxide can take another charge there, and its energy differs by about its charge times that. In r²SCAN, doubling the cell's area (at one k-point) lowered the formation energies of charged defects inside the oxide by 0.07 to 0.21 eV in HfO₂ (four cases, averaging 3.5% of their mean size) and by 0.4 to 0.5 eV in SiO₂ (three, 23%). It moved two in amorphous Al₂O₃ by −0.1 and +0.7 eV, the second of which had rebuilt the small cell's glass, and two at an interface by up to 0.06 eV. A harder search, from other random starts, agreed within 0.02 eV in 22 of 23 sampled cases, and lowered one O vacancy in a glass by 1.4 eV (23%). Both used only PET-MAD. Further starts from another learned potential lowered 5 of 50 cases by over 0.1 eV, by a median of 0.4 eV (19%) and up to 4.8, and the method says whether this case had those. No search annealed, so a lower form can still be missed, above all in a glass.", "notes": ["In HSE06 and r²SCAN the bonding also changed over 5 Å from the defect (O197–Ta231, O200–Ta254 and O211–Ta217), which is particular to this model, and the bands' shifts include that dipole.", "By a continuum model that is good to about a factor of two, with a charge of +2 its periodic copies raise the formation energy by roughly 0.2 eV, against a lone defect's between the same electrodes."], "conventions": "A formation energy exchanges atoms with O₂ molecules. Edges and peaks count from the Fermi level, and the near atoms' places from the defect, with z rising through the oxide from interface 1 to 2. The barrier runs from the Fermi level to the oxide's conduction edge, and HSE06's is for its own relaxed stack. The bands' shift fades towards a far electrode because the two are shorted. A peak is one in the density of Kohn–Sham states on the oxide's atoms near the defect, between −5 and +2.8 eV, and isn't a charge transition level. An orbital of both spins that lay wholly on those atoms would count as two states. The defect's charge state counts from the clean site, and is inferred from the count of electrons, the spin and the electrode's gain of Bader electrons, where those agree. Other charge states are given if they were found within 0.7 eV in r²SCAN, or 0.35 in HSE06. The electrode's gain is a tenth to four fifths of the charge, since the oxide's polarisation offsets part of it, and its outer layer can take part. The energy of moving this site's O atom elsewhere is the vacancy's formation energy plus that of the O in its new place, in a separate cell with r²SCAN's structure, so the two don't interact. A negative scavenging energy means that the electrode's interior would take it. An O that is added at the interface often takes another's site and pushes that one along it or into the oxide, so its energy depends on this model's structure.", "the_site_in_the_clean_stack_in_r²SCAN": [{"atom": "O161", "bonds_angstrom": ["Ta 1.82", "Ta 2.18", "Ta 2.55"], "bader_charge": -1.22}], "formation_energy_eV": {"HSE06": 2.63, "LAK": 3.16, "r²SCAN": 2.79}, "inferred_charge_state": {"HSE06": "+2", "LAK": "+2", "r²SCAN": "+2"}, "scavenging_energies_eV": {"on an inner site of the electrode's N, which is pushed towards the interface or into it": {"HSE06": 2.86, "LAK": 3.5, "r²SCAN": 2.96}, "in a vacancy of N that the electrode already has": {"HSE06": -1.64, "LAK": -1.44, "r²SCAN": -1.93}}, "moving_its_O_to_the_nearer_interface_eV": {"HSE06": -0.11, "LAK": -0.22, "r²SCAN": -0.12}, "electron_barrier_of_the_clean_interface_eV": {"HSE06": 1.84, "LAK": 1.75, "r²SCAN": 1.66}, "agreement_of_the_functionals": {"formation_energy": "the same sign in all, with a spread of 0.53 eV, or 19% of its mean size"}, "relaxed_structure": {"HSE06": {"bonds_angstrom": {"Ta151": {"O154": 1.84, "O207": 1.84, "O266": 1.97, "O144": 2.13, "O152": 2.15, "O143": 2.19}, "Ta184": {"O233": 1.83, "O133": 1.87, "O277": 1.89, "O192": 1.91, "O154": 2.14}, "Ta253": {"O196": 1.81, "O208": 1.85, "O244": 1.86, "O143": 1.92, "O152": 2.53}}, "distances_across_the_vacancy_angstrom": {"Ta184–Ta253": {"now": 4.28, "clean": 3.32}, "Ta151–Ta184": {"now": 3.5, "clean": 3.58}, "Ta151–Ta253": {"now": 3.44, "clean": 3.81}}, "new_bonds_between_host_atoms_angstrom": {"O143–Ta151": 2.19, "Ta151–O266": 1.97, "O152–Ta253": 2.53, "O154–Ta184": 2.14, "Ta162–O233": 2.03, "O197–Ta231": 2.24}, "broken_bonds_angstrom": {"Ta180–O266": 3.05, "O200–Ta254": 2.96, "O233–Ta253": 3.39}, "largest_move_of_a_host_atom_angstrom": {"within 5 Å": 1.45, "beyond": 0.47}, "near_atoms_angstrom": {"Ta151": [-0.12, -0.24, -1.23], "O154": [-0.99, -1.04, 0.18], "O143": [1.32, 1.24, -0.5], "O233": [1.04, 0.08, 1.73], "O152": [-1.38, 1.43, -0.77], "O266": [1.6, -1.16, -1.0], "Ta184": [-0.62, -0.52, 2.22], "Ta162": [2.71, 0.02, 0.57], "O277": [-1.98, 0.74, 1.89], "O207": [-0.76, -1.55, -2.36], "Ta253": [0.52, 2.93, -0.05], "O144": [-0.45, 1.0, -2.93], "O244": [-0.66, 2.95, 1.38], "O192": [-0.74, -2.43, 2.23], "O265": [0.55, -3.42, -0.02], "O206": [2.93, -1.77, 1.08], "Ta259": [-2.75, 2.19, 0.87], "O208": [-0.17, 3.65, -1.6], "O133": [-0.49, -0.59, 4.08], "O196": [1.94, 3.87, 0.57]}}, "r²SCAN": {"bonds_angstrom": {"Ta151": {"O207": 1.84, "O154": 1.86, "O266": 1.97, "O144": 2.11, "O152": 2.15, "O143": 2.22}, "Ta184": {"O233": 1.84, "O133": 1.87, "O277": 1.89, "O192": 1.92, "O154": 2.14}, "Ta253": {"O196": 1.82, "O208": 1.85, "O244": 1.86, "O143": 1.92, "O152": 2.57}}, "distances_across_the_vacancy_angstrom": {"Ta184–Ta253": {"now": 4.31, "clean": 3.33}, "Ta151–Ta184": {"now": 3.48, "clean": 3.56}, "Ta151–Ta253": {"now": 3.48, "clean": 3.82}}, "new_bonds_between_host_atoms_angstrom": {"O143–Ta151": 2.22, "Ta151–O266": 1.97, "O152–Ta253": 2.57, "O154–Ta184": 2.14, "Ta162–O233": 2.05, "O211–Ta217": 2.58}, "broken_bonds_angstrom": {"Ta180–O266": 3.08, "O233–Ta253": 3.4}, "largest_move_of_a_host_atom_angstrom": {"within 5 Å": 1.46, "beyond": 0.48}}}, "other_minima_without_the_electronic_search": {"HSE06": [{"eV_higher": 2.73}], "r²SCAN": [{"eV_higher": 0.53}]}, "electrons": {"HSE06": {"oxide_edges_nearest_the_defect_in_the_clean_stack_eV": {"valence": -3.14, "conduction": 1.64}, "those_edges_as_the_layer_of_defects_shifts_them_eV": {"valence": -3.59, "conduction": 1.19}, "peaks_that_it_adds_in_that_gap": "none found", "bader_electrons_gained_by_the_electrode": 0.6, "bader_charges": {"Ta151": 3.05, "Ta184": 3.03, "Ta253": 2.96}, "their_changes_from_the_clean_stack": {"Ta151": 0.05, "Ta184": 0.01, "Ta253": -0.1}, "spin_on_the_near_atoms_muB": 0.0, "shift_of_the_oxide's_bands_eV_by_distance_from_that_interface": {"4 Å": -0.25, "8 Å": -0.45, "12 Å": -0.42, "15 Å": -0.31, "17 Å": -0.21}}, "LAK": {"oxide_edges_nearest_the_defect_in_the_clean_stack_eV": {"valence": -2.38, "conduction": 1.54}, "those_edges_as_the_layer_of_defects_shifts_them_eV": {"valence": -2.95, "conduction": 0.97}, "peaks_that_it_adds_in_that_gap": "none found", "bader_electrons_gained_by_the_electrode": 0.59, "bader_charges": {"Ta151": 3.07, "Ta184": 3.04, "Ta253": 2.97}, "their_changes_from_the_clean_stack": {"Ta151": 0.05, "Ta184": 0.0, "Ta253": -0.11}, "spin_on_the_near_atoms_muB": 0.0, "shift_of_the_oxide's_bands_eV_by_distance_from_that_interface": {"4 Å": -0.29, "8 Å": -0.57, "12 Å": -0.59, "15 Å": -0.44, "17 Å": -0.22}}, "r²SCAN": {"oxide_edges_nearest_the_defect_in_the_clean_stack_eV": {"valence": -2.28, "conduction": 1.45}, "those_edges_as_the_layer_of_defects_shifts_them_eV": {"valence": -2.83, "conduction": 0.89}, "peaks_that_it_adds_in_that_gap": "none found", "bader_electrons_gained_by_the_electrode": 0.58, "bader_charges": {"Ta151": 2.99, "Ta184": 2.96, "Ta253": 2.9}, "their_changes_from_the_clean_stack": {"Ta151": 0.05, "Ta184": 0.0, "Ta253": -0.1}, "spin_on_the_near_atoms_muB": 0.0, "shift_of_the_oxide's_bands_eV_by_distance_from_that_interface": {"4 Å": -0.28, "8 Å": -0.54, "12 Å": -0.57, "15 Å": -0.41, "17 Å": -0.21}}}, "run_times": ["search of the defect's forms with the learned potential PET-MAD, 5 runs (281 to 283 atoms): 94 to 751 s each on 16 vCPUs (AMD EPYC, Intel Xeon).", "relaxation with r²SCAN, 17 runs (281 to 283 atoms): 140 to 1,133 s each on 16 vCPUs (AMD EPYC, Intel Xeon, Intel Xeon Platinum 8488C).", "single point with r²SCAN, 12 runs (281 to 283 atoms): 332 to 1,400 s each on 32 vCPUs (AMD EPYC, AMD EPYC 9755, Intel Xeon).", "relaxation with r²SCAN, 4 runs (281 atoms): 658 to 3,217 s each on 32 vCPUs (AMD EPYC 9755, Intel Xeon).", "relaxations with a learned potential, and not DFT, 5 runs (281 to 283 atoms): 11 to 16 s each on one shared H100.", "single point with HSE06, 6 runs (281 to 283 atoms): 217 to 272 s each on one H200.", "relaxation with HSE06 (282 atoms): 58 s on one H200.", "relaxation with HSE06, 3 runs (281 to 282 atoms): 52 to 100 s each on one H100.", "single point with HSE06 (281 atoms): 206 s on one H100.", "single point with LAK, 6 runs (281 to 283 atoms): 626 to 1,601 s each on 32 vCPUs (AMD EPYC, Intel Xeon).", "survey of an interstitial's places with the learned potential PET-MAD, 2 runs (283 atoms): 75 to 157 s each on 16 vCPUs (Intel Xeon).", "single point with PBEsol, 5 runs (281 to 283 atoms): 450 to 1,125 s each on 32 vCPUs (AMD EPYC, Intel Xeon)."]}